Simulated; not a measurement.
{"formula": "BaIrPd2Ga4", "space_group": "R-3m", "property": "electric field gradients and quadrupole couplings", "method": {"name": "r²SCAN", "program": "dft", "known_error": "In our tests on 74 crystals, 83 quadrupole couplings of various elements lay typically 10% from the measured ones, and within 25% four times in five, though small ones can be far off."}, "notes": ["Spin–orbit coupling is left out, which can move the gradients at and beside Ir. In our tests it moved some heavy elements' by next to nothing, and Bi's in Bi₂Se₃ by over half."], "caution": "Some of these results are doubtful; see the notes after them.", "structure": {"cell": {"a": 4.268, "c": 29.545}, "sites": [["Ba", "3a", 0, 0, 0], ["Ir", "3b", 0, 0, 0.5], ["Pd", "6c", 0, 0, 0.2268], ["Ga", "6c", 0, 0, 0.1364], ["Ga", "6c", 0, 0, 0.411]], "relaxed_in": "r²SCAN", "starting_structure": "a calculated one from the Alexandria database"}, "values": {"sites": null}, "ground_state": {"method": "r²SCAN", "program": "dft", "energy_above_hull_meV_per_atom": 81, "magnetic_order": "none"}, "notes_on_the_results": {"notes": ["The gradients are for atoms at rest. Vzz is the tensor's principal value of largest size, in 10²¹ V/m², and η its asymmetry. C_Q is the size of eQVzz/h, for ¹⁹¹Ir, which has spin 3/2 and Q = +816 mb (Stone, IAEA, INDC(NDS)-0833, 2021). A site's number counts its element's sites in the structure's order. None is given as a value, since a gradient at Ir didn't settle.", "The gradient at Ir didn't settle, since its Vzz of about −2.65 changes by 1.35 on a coarser mesh of k-points.", "Vzz at other sites: Ba −1.36, Pd −2.20, Ga1 +7.90, Ga2 −5.73.", "At another element's site that isn't called unsure, a coarser mesh of k-points may change the gradient by up to a quarter, or by 0.04 × 10²¹ V/m² where it is small."]}, "run_times": {"this_property": ["r²SCAN single point with electric field gradients, 2 runs (8 atoms, 800 eV cutoff): 37 s (1,350 k-points) and 73 s (3,200 k-points) on 16 vCPUs (AMD EPYC)."]}}